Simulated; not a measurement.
{"formula": "Yb", "space_group": "Fm-3m", "property": "sound speeds, the Debye temperature, and rough estimates of the thermal conductivity", "method": {"name": "Christoffel's equation for sound, starting from the crystal as relaxed in RPBE", "program": "dft", "run_in": "RPBE", "by_quantity": ["Debye temperature, longitudinal speed of sound, transverse speed of sound: RPBE, from the elastic constants"], "in_general": "The elastic constants, from strained cells in the ground state's own method, give the speeds and the Debye temperature. Cahill's model gives the conductivity of a glass, and Slack's formula a rough one for the crystal, with no scattering calculated and the anharmonicity guessed from Poisson's ratio. In our test on 51 measured crystals, with r²SCAN's elastic constants, Slack's was typically off by a factor of 2.6, either way. The ground state's own program gives the stresses. Our own scripts fit the elastic constants to them, and apply the published formulas."}, "values": {"longitudinal_sound_speed_of_a_polycrystal_in_km/s": 2.08, "shear_sound_speed_of_a_polycrystal_in_km/s": 1.25, "Debye_mean_of_the_sound_speeds_in_km/s": 1.29, "highest_sound_speed_in_any_direction_in_km/s": 2.53, "lowest_sound_speed_in_any_direction_in_km/s": 0.73, "acoustic_impedance_of_a_polycrystal_in_MRayl": 15.5, "Debye_temperature_from_the_elastic_constants_in_K": 114, "least_lattice_thermal_conductivity_at_300_K_by_Cahill's_model_in_W/(m_K)": 0.22, "lattice_thermal_conductivity_at_300_K_by_Slack's_formula_in_W/(m_K)": null}, "structure": {"cell": {"a": 5.364}, "sites": [["Yb", "4a", 0, 0, 0]], "relaxed_in": "RPBE", "starting_structure": "a measured one from the Crystallography Open Database"}, "notes_on_the_results": {"notes": ["Sound, from the elastic constants by the DFT code's RPBE: in a polycrystal 2.08 km/s lengthwise and 1.25 in shear, from a bulk modulus of 16.9 GPa, a shear modulus of 11.6 GPa and a density of 7.45 g/cm³. Its acoustic impedance is 15.5 MRayl.", "The three waves' speeds in km/s are 1.76, 1.76 and 1.72 along a. Over all directions they range from 0.73 to 2.53.", "Debye temperature: 114 K, from a mean speed of 1.29 km/s, which is over the single crystal's directions and weights the slowest waves most.", "Cahill's model gives 0.22 W/(m K) at 300 K for the conductivity that its lattice would have as a glass, which is roughly the least that it could have.", "In RPBE it is a metal, whose electrons carry and scatter heat, so Slack's estimate is left out."]}, "run_times": {"this_calculation": ["RPBE relaxation in a fixed cell for the elastic constants, 2 runs (1 atom, 22×22×22 k-mesh, 1 step): 18 to 19 s each on 4 vCPUs (AMD EPYC)."]}}